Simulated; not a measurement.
{"material": "amorphous Ge₄₄Si₂₆Se₃₀", "family": "infrared chalcogenide glasses", "design": {"base": "Ge", "second": "Se", "second_percent": 30, "third": "Si", "third_percent": 26, "fourth": null, "fourth_percent": 0}, "nominal_atomic_percent": {"Ge": 44.0, "Se": 30.0, "Si": 26.0}, "method": "One cell of this glass, which learned potentials quenched from the melt and DFT then relaxed. One cell's values scatter about the glass's. The melts were cooled under a load, which was chosen to bring six trial glasses near their measured densities. So fast a quench leaves more disorder than a real glass has, and the composition may really crystallise or unmix. VASP then calculated the cells in r²SCAN+rVV10 at one k-point, without spin. A cell counts as relaxed if no force is over 0.15 eV/Å. A learned potential proposes how the ions follow a strain or a field, and directions in which it slides are pinned. That can leave one cell's modulus a fifth too high. The moduli are Voigt's averages, an upper bound. Neighbours are counted within 0.4 Å of the sum of their covalent radii but not across four-membered rings, and their means are over the atoms. The mean bond length averages each kind of bond's median. The formation energy is from the elements' crystals and molecules, whose runs had their own cutoff and k-meshes, with no correction. The electrons' responses are plain r²SCAN's. The spectrum is of independent electrons on a finer mesh, with the empty bands raised by HSE06's shift. Tauc's line is fitted where α is 100,000 to 400,000 per cm. The index is at 1550 nm, from that spectrum alone. The index leaves out the defects' absorption, below the Tauc gap or under 0.25 eV in r²SCAN. A nearly gapless cell's index can be a fifth from the others'.", "check_against_measurements": {"summary": "Against measurements on chalcogenide films and glasses, this method's mean error, and its root-mean-square error in a change, were: density 3% low and 4% (32 cases, and 1 with no value); Young's modulus 14% low and 20% (32 cases); index 7% high and 11% (18 cases); dielectric constant κ 4% high and 24% (8 cases, and 2 with no value); Tauc gap 22% low and 29% (27 cases). Over amorphous materials of all sorts, they were 1% high and 2% for 50 bond lengths, and 1% high and 13% for 53 coordination numbers. Between like materials the Tauc gap did no better than predicting no change. There were too few cases to judge dielectric constant κ. No formation energy or thermal conductivity was compared.", "properties": {"density": {"bar": "met", "least_change_taken_as_resolved": "10%"}, "Young's modulus": {"bar": "missed, with an error in a change of 20%, against a bar of 13% and 44% for predicting no change", "least_change_taken_as_resolved": "22%"}, "refractive index": {"bar": "missed, with an error in a change of 11%, against a bar of 3.5% and 22% for predicting no change", "least_change_taken_as_resolved": "13%"}, "mean bond length": {"bar": "missed, with an error in a change of 2.7% among films, against a bar of 2% and 22% for predicting no change", "least_change_taken_as_resolved": "4%"}, "mean coordination number": {"bar": "missed, with an error in a change of 13% (15% among films), against a bar of 10% and 69% for predicting no change", "least_change_taken_as_resolved": "17%"}}, "failed": {"Tauc gap, between like materials": "an error in a change of 29%, against a bar of 9% and 24% for predicting no change"}}, "atoms_in_the_cell": {"Ge": 44, "Se": 30, "Si": 26}, "density_g_per_cm3": 4.194, "youngs_modulus_gpa": 51.698, "mean_coordination": 3.4, "mean_bond_length_angstrom": 2.415, "formation_energy_ev_per_atom": -0.003, "bulk_modulus_gpa": 36.509, "shear_modulus_gpa": 20.45, "failures": [], "structure_from_the_learned_potential": {"cubic_cell_side_angstrom": 13.576, "positions_angstrom": {"Ge": [[8.2, 8.207, 1.224], [8.181, 5.364, 2.981], [1.297, 11.981, 9.25], [11.895, 11.553, 12.09], [10.602, 9.534, 12.544], [7.298, 1.233, 6.295], [0.996, 9.462, 5.232], [12.304, 5.005, 2.309], [11.951, 12.721, 0.685], [9.2, 5.398, 8.003], [6.661, 2.04, 10.671], [12.147, 5.522, 13.516], [7.503, 12.133, 12.497], [3.262, 12.214, 5.478], [0.702, 10.964, 11.556], [7.981, 1.295, 8.722], [9.999, 5.605, 12.339], [9.945, 3.227, 11.508], [9.587, 3.105, 9.052], [0.101, 0.269, 5.686], [4.565, 9.359, 0.488], [0.272, 8.426, 11.367], [3.185, 11.0, 1.774], [13.185, 7.693, 0.009], [4.296, 4.349, 11.651], [5.359, 10.76, 12.029], [11.908, 1.565, 4.407], [4.416, 0.999, 10.781], [12.904, 2.647, 2.485], [13.085, 11.467, 6.101], [5.753, 6.339, 3.007], [5.996, 9.973, 4.075], [1.3, 9.83, 2.768], [11.445, 11.474, 4.245], [10.174, 7.714, 10.889], [12.727, 10.94, 2.192], [6.53, 8.993, 7.873], [4.966, 9.668, 9.785], [4.151, 12.81, 12.507], [4.952, 8.773, 5.93], [8.86, 7.883, 8.651], [8.561, 3.142, 5.394], [11.449, 12.87, 10.102], [2.005, 12.168, 13.457]], "Se": [[1.339, 5.757, 6.751], [13.039, 1.058, 10.401], [1.453, 1.569, 7.188], [7.752, 5.296, 6.091], [9.76, 13.296, 1.491], [2.551, 9.76, 8.704], [2.865, 2.766, 10.548], [8.108, 5.9, 0.346], [4.505, 3.955, 6.855], [12.246, 7.65, 9.714], [6.006, 13.492, 0.635], [9.128, 12.946, 9.613], [10.482, 8.621, 6.412], [8.469, 3.005, 2.991], [11.516, 5.185, 6.977], [6.3, 4.343, 10.304], [4.935, 1.994, 3.58], [12.469, 11.198, 8.536], [5.361, 7.435, 10.609], [1.709, 6.742, 10.411], [1.542, 0.925, 0.059], [1.652, 2.522, 3.004], [13.488, 4.191, 12.051], [11.4, 2.034, 7.867], [4.774, 3.54, 0.279], [8.256, 9.742, 12.927], [1.513, 12.939, 4.003], [8.213, 1.935, 12.505], [4.463, 13.179, 8.805], [7.623, 11.061, 7.292]], "Si": [[11.53, 6.844, 5.373], [6.088, 8.558, 2.176], [7.965, 13.277, 4.481], [0.313, 7.13, 5.194], [4.242, 6.979, 4.656], [12.137, 2.339, 12.118], [4.124, 5.305, 1.603], [10.477, 6.16, 3.391], [9.845, 9.768, 4.453], [5.015, 1.942, 5.884], [7.889, 10.966, 5.029], [3.478, 0.524, 6.912], [6.017, 0.006, 3.037], [3.129, 5.133, 5.42], [1.375, 7.752, 1.529], [12.91, 1.274, 0.492], [10.139, 8.317, 2.599], [2.979, 10.019, 6.435], [2.449, 4.631, 3.227], [3.37, 7.236, 0.401], [0.71, 6.165, 3.078], [4.611, 11.81, 3.558], [10.234, 13.484, 3.747], [10.896, 3.083, 5.937], [11.644, 9.137, 1.064], [3.525, 6.636, 11.714]]}}, "structure_relaxed_by_dft": {"cubic_cell_side_angstrom": 13.558, "positions_angstrom": {"Ge": [[8.207, 8.251, 1.249], [8.205, 5.281, 2.893], [1.224, 11.942, 9.117], [11.783, 11.648, 11.852], [10.496, 9.637, 12.532], [7.321, 1.188, 6.319], [0.927, 9.457, 5.19], [12.335, 4.972, 2.321], [12.012, 12.656, 0.573], [9.078, 5.275, 8.111], [6.515, 2.185, 10.564], [12.17, 5.488, 13.504], [8.377, 13.166, 12.572], [3.241, 12.184, 5.387], [0.645, 10.996, 11.462], [7.838, 1.121, 8.829], [10.032, 5.591, 12.328], [10.107, 3.183, 11.457], [9.573, 2.873, 9.057], [0.131, 0.215, 5.646], [4.596, 9.277, 0.498], [0.2, 8.492, 11.387], [3.201, 10.919, 1.721], [13.152, 7.679, 0.016], [4.184, 4.37, 11.653], [5.688, 10.478, 11.994], [11.944, 1.573, 4.443], [4.386, 0.944, 10.782], [12.951, 2.607, 2.488], [12.981, 11.418, 6.072], [5.78, 6.274, 3.063], [5.97, 9.962, 4.078], [1.303, 9.813, 2.754], [11.43, 11.447, 4.15], [9.977, 7.765, 10.962], [12.736, 10.915, 2.136], [6.446, 9.013, 7.997], [4.761, 9.755, 9.767], [4.364, 12.576, 12.401], [4.971, 8.767, 5.976], [8.774, 7.879, 8.634], [8.598, 3.113, 5.4], [11.21, 13.075, 9.805], [2.131, 12.089, 13.333]], "Se": [[1.329, 5.71, 6.729], [13.236, 0.937, 10.451], [1.479, 1.606, 7.079], [7.752, 5.229, 6.105], [9.876, 13.39, 1.494], [2.36, 9.685, 8.547], [2.827, 2.728, 10.54], [8.101, 5.881, 0.347], [4.517, 3.888, 6.902], [12.091, 7.729, 9.79], [6.096, 13.525, 0.592], [7.859, 12.644, 10.178], [10.438, 8.594, 6.34], [8.56, 2.904, 2.981], [11.455, 5.169, 7.095], [6.228, 4.491, 10.332], [5.016, 2.041, 3.552], [12.376, 11.14, 8.461], [5.243, 7.476, 10.587], [1.604, 6.792, 10.403], [1.691, 0.851, 0.151], [1.744, 2.551, 2.957], [13.535, 4.199, 12.011], [11.398, 1.879, 7.812], [4.711, 3.538, 0.286], [8.238, 10.035, 13.255], [1.548, 13.003, 3.9], [8.107, 2.165, 12.513], [4.433, 13.143, 8.734], [7.714, 11.023, 7.302]], "Si": [[11.474, 6.782, 5.409], [6.084, 8.487, 2.22], [7.989, 13.218, 4.474], [0.274, 7.094, 5.204], [4.24, 6.965, 4.67], [12.317, 2.25, 12.078], [4.12, 5.319, 1.628], [10.489, 6.077, 3.399], [9.85, 9.718, 4.393], [5.042, 1.916, 5.856], [7.907, 10.912, 5.018], [3.47, 0.51, 6.849], [6.061, 0.027, 2.968], [3.179, 5.112, 5.458], [1.37, 7.731, 1.534], [13.014, 1.208, 0.508], [10.175, 8.232, 2.584], [2.942, 9.985, 6.343], [2.498, 4.659, 3.258], [3.345, 7.218, 0.416], [0.73, 6.158, 3.104], [4.623, 11.818, 3.463], [10.264, 13.5, 3.769], [10.922, 3.095, 5.992], [11.605, 9.137, 1.018], [3.42, 6.666, 11.701]]}}, "run_times": ["melt and quench on a learned NEP in LAMMPS, and an anneal on PET-MAD-S 1.6, 6 runs (100 atoms): 958 to 1,018 s each on 4 vCPUs (Intel Xeon).", "r²SCAN+rVV10 relaxation in VASP, 6 runs (100 atoms): 232 to 1,018 s each on 16 vCPUs (AMD EPYC, Intel Xeon).", "r²SCAN response to a field in VASP, 4 runs (100 atoms): 897 to 2,102 s each on 16 vCPUs (AMD EPYC, Intel Xeon).", "r²SCAN+rVV10 force constants in VASP, 4 runs (100 atoms): 338 to 516 s each on 16 vCPUs (AMD EPYC, Intel Xeon).", "r²SCAN+rVV10 elastic constants in VASP, 6 runs (100 atoms): 521 to 892 s each on 16 vCPUs (AMD EPYC, Intel Xeon).", "HSE06 levels in VASP, 4 runs (100 atoms): 95 to 151 s each on 16 vCPUs (AMD EPYC, Intel Xeon).", "r²SCAN optical spectrum in VASP, 4 runs (100 atoms): 311 to 354 s each on 16 vCPUs (AMD EPYC, Intel Xeon)."]}